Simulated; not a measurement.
{"series": "Al(CH3CH(CH3)O)(CH3)* → Al(CH3CH(CH3)O)* + CH3*, on the clean faces of conductors", "what_changes": "the face", "about": "These values are gathered from the members' own records, and the series may have further members that aren't given here. A pair of members is compared in the methods that have both. The methods disagree on it if two put it in opposite orders, each by more than any stated margin, and it's otherwise too close to tell if one is within that margin. Signs are counted likewise. A percentage is null where the mean size is within the margin. Agreement between methods doesn't show that they're right.", "quantities": [{"quantity": "the reaction's energy, in eV", "methods_and_checks": ["Plane-wave PAW DFT. rev-vdW-DF2 made the structures and vibrations, from starts that learned potentials proposed, and r²SCAN+rVV10, optB88-vdW and RPBE are single points on those structures. optB88-vdW is close kin to rev-vdW-DF2, so their agreement shows little, and RPBE has no dispersion, so it binds large fragments too weakly. A star marks what is adsorbed. Each fragment is alone in its cell on a clean face, where a film that grows is crowded and rough. Energies are electronic, with no zero-point energy unless they say so. Against 9 binding energies of H, O and small molecules on Ru, Rh and Ir, derived from measurements, the mean absolute error was 0.33 eV (29% of the mean size) in rev-vdW-DF2, 0.49 (43%) in r²SCAN+rVV10, 0.33 (29%) in optB88-vdW and 0.29 (25%) in RPBE. In rev-vdW-DF2, all of them were too strong. RPBE's error is mostly that of NH₃ and two alkanes, which it binds too weakly or not at all. In rev-vdW-DF2, 7 differences between them of over 0.2 eV (0.61 on average) were 25% off, and 100% had the right sign. So rev-vdW-DF2 missed our pass mark (0.2 eV and 25%, with differences under 50% off and 85% right in sign). Trends between faces are barely tested. No measured case had a halogen, a precursor or a large ligand, or was on Mo or a compound. In all 26 whole reactions that were checked against tabulated enthalpies (of metal halides, carbonyls and RuO₄), all four methods put the way from the gaseous precursor to the film too far uphill, by a mean 1.6 to 1.9 eV a molecule (47% to 57% of the mean size). Their spread doesn't show this error, and how it's shared among the steps is unknown."], "members": [{"member": "Al₃Ti(110)", "rev-vdW-DF2": 1.01, "r²SCAN+rVV10": 1.1, "optB88-vdW": 1.02, "RPBE": 0.78}, {"member": "γ-TiAl(110)", "rev-vdW-DF2": 0.91, "r²SCAN+rVV10": 0.98, "optB88-vdW": 0.91, "RPBE": 0.67}], "agreement": {"margin": 0.05, "all methods but RPBE": {"on_each_member's_sign": {"agree": 2, "disagree": 0}, "on_each_pair's_order": {"agree": 1, "disagree": 0}}, "all methods": {"on_each_member's_sign": {"agree": 2, "disagree": 0}, "on_each_pair's_order": {"agree": 1, "disagree": 0}}, "r²SCAN+rVV10 against rev-vdW-DF2": {"on_each_member's_sign": {"agree": 2, "disagree": 0}, "on_each_pair's_order": {"agree": 1, "disagree": 0}, "mean_difference": 0.08, "mean_absolute_difference_as_percent_of_the_mean_size": 8.3, "mean_absolute_difference_in_changes_between_members_as_percent_of_their_mean_size": 20.0}, "optB88-vdW against rev-vdW-DF2": {"on_each_member's_sign": {"agree": 2, "disagree": 0}, "on_each_pair's_order": {"agree": 1, "disagree": 0}, "mean_difference": 0.005, "mean_absolute_difference_as_percent_of_the_mean_size": 0.5, "mean_absolute_difference_in_changes_between_members_as_percent_of_their_mean_size": 10.0}, "RPBE against rev-vdW-DF2": {"on_each_member's_sign": {"agree": 2, "disagree": 0}, "on_each_pair's_order": {"agree": 1, "disagree": 0}, "mean_difference": -0.235, "mean_absolute_difference_as_percent_of_the_mean_size": 24.5, "mean_absolute_difference_in_changes_between_members_as_percent_of_their_mean_size": 10.0}}}, {"quantity": "the barrier, as the rise from the reactants to the highest of them, the top and the products, in eV", "methods_and_checks": ["Plane-wave PAW DFT. rev-vdW-DF2 made the structures and vibrations, from starts that learned potentials proposed, and r²SCAN+rVV10, optB88-vdW and RPBE are single points on those structures. optB88-vdW is close kin to rev-vdW-DF2, so their agreement shows little, and RPBE has no dispersion, so it binds large fragments too weakly. A star marks what is adsorbed. Each fragment is alone in its cell on a clean face, where a film that grows is crowded and rough. Energies are electronic, with no zero-point energy unless they say so. Against 15 barriers of small molecules on Ru, Rh, Ir and NiAl, derived from measurements (three are those of functionals that match molecular beams, one of them RPBE), the mean absolute error was 0.41 eV (46% of the mean size) in rev-vdW-DF2, 0.50 (55%) in r²SCAN+rVV10, 0.35 (39%) in optB88-vdW and 0.16 (18%) in RPBE. On average rev-vdW-DF2 put the 7 from the gas 0.56 eV (77%) too low, the 5 splittings on the surface 0.29 eV (31%) too low and the 3 recombinations 0.28 eV (22%) too high. In rev-vdW-DF2, 29 differences between them of over 0.2 eV (0.87 on average) were 58% off, and 86% had the right sign. So rev-vdW-DF2 missed our pass mark (0.2 eV and 25%, with differences under 50% off and 85% right in sign). RPBE met it. Trends between faces are barely tested. No measured case had a halogen, a precursor or a large ligand, or was on Mo or a silicide. In all 26 whole reactions that were checked against tabulated enthalpies (of metal halides, carbonyls and RuO₄), all four methods put the way from the gaseous precursor to the film too far uphill, by a mean 1.6 to 1.9 eV a molecule (47% to 57% of the mean size). Their spread doesn't show this error, and how it's shared among the steps is unknown."], "members": [{"member": "Al₃Ti(110)", "rev-vdW-DF2": 1.01, "r²SCAN+rVV10": 1.1, "optB88-vdW": 1.02, "RPBE": 0.78}, {"member": "γ-TiAl(110)", "rev-vdW-DF2": 0.95, "r²SCAN+rVV10": 0.98, "optB88-vdW": 0.97, "RPBE": 0.82}], "agreement": {"margin": 0.05, "all methods but RPBE": {"on_each_member's_sign": {"agree": 2, "disagree": 0}, "on_each_pair's_order": {"agree": 0, "disagree": 0, "too_close_to_tell": 1}}, "all methods": {"on_each_member's_sign": {"agree": 2, "disagree": 0}, "on_each_pair's_order": {"agree": 0, "disagree": 0, "too_close_to_tell": 1}}, "r²SCAN+rVV10 against rev-vdW-DF2": {"on_each_member's_sign": {"agree": 2, "disagree": 0}, "on_each_pair's_order": {"agree": 1, "disagree": 0}, "mean_difference": 0.06, "mean_absolute_difference_as_percent_of_the_mean_size": 6.1, "mean_absolute_difference_in_changes_between_members_as_percent_of_their_mean_size": 100.0}, "optB88-vdW against rev-vdW-DF2": {"on_each_member's_sign": {"agree": 2, "disagree": 0}, "on_each_pair's_order": {"agree": 0, "disagree": 0, "too_close_to_tell": 1}, "mean_difference": 0.015, "mean_absolute_difference_as_percent_of_the_mean_size": 1.5, "mean_absolute_difference_in_changes_between_members_as_percent_of_their_mean_size": 16.7}, "RPBE against rev-vdW-DF2": {"on_each_member's_sign": {"agree": 2, "disagree": 0}, "on_each_pair's_order": {"agree": 0, "disagree": 0, "too_close_to_tell": 1}, "mean_difference": -0.18, "mean_absolute_difference_as_percent_of_the_mean_size": 18.4, "mean_absolute_difference_in_changes_between_members_as_percent_of_their_mean_size": 166.7}}}]}